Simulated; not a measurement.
{"formula": "ScTaAl2", "space_group": "Pmmm", "property": "plasma frequency and Fermi velocity", "method": {"name": "r²SCAN", "program": "The DFT code and BoltzTraP2 26.3.1", "known_error": "In our tests on 28 metals, its plasma frequencies missed the measured ones by 13% in the median and were mostly too high, most of all in the magnets Fe and FeSn, at 1.7 and 2.6 times the measured."}, "notes": ["BoltzTraP2 interpolated the bands from 663 irreducible k-points. The sums over the Fermi surface are at 300 K, without spin–orbit coupling. The plasma frequency is Drude's, unscreened. All electrons are taken to have one mean free path λ, which isn't calculated. Correlations that make electrons heavier are left out.", "These are the figures of the magnetic order that is given, and can change much with that order.", "The remaining notes are on the crystal's structure and ground state.", "r²SCAN can give a metal moments that are too large, or that the real one lacks, and can choose the wrong order."], "caution": "The crystal's structure or ground state is in some doubt; see the notes after the results.", "structure": {"cell": {"a": 2.917, "b": 4.086, "c": 5.949}, "sites": [["Sc", "1a", 0, 0, 0], ["Ta", "1c", 0, 0, 0.5], ["Al", "2t", 0.5, 0.5, 0.2704]], "relaxed_in": "r²SCAN", "starting_structure": "a calculated one from the Alexandria database"}, "values": {"plasma_frequency_eV": 4.02, "rms_fermi_velocity_1e5_m_per_s": 4.62, "resistivity_times_mean_free_path_1e-16_ohm_m2": 15.3, "lowest_plasma_frequency_eV": 3.85, "highest_plasma_frequency_eV": 4.24, "resistivity_times_mean_free_path_along_best_axis_1e-16_ohm_m2": 15.0, "resistivity_times_mean_free_path_along_worst_axis_1e-16_ohm_m2": 15.7}, "ground_state": {"method": "r²SCAN", "program": "dft", "energy_above_hull_meV_per_atom": 96, "magnetic_order": "antiferromagnetic", "kind_of_order_is_decided_in_this_method": false}, "notes_on_the_results": {"notes": ["The plasma frequency is 4.24 eV along c, 3.95 along a and 3.85 along b, with a root mean square of 4.02. On their own k-mesh, these sums have 0.51 states per eV and atom at the Fermi level.", "The resistivity times λ is 15.0 × 10⁻¹⁶ Ω m² along a, 15.1 along b and 15.7 along c, with a harmonic mean of 15.3.", "The remaining notes are on the crystal's structure and ground state.", "The magnetic order is undecided, since the lowest states are too close to rank with confidence."]}, "run_times": {"this_property": ["r²SCAN single point with band energies, 5 runs (8 atoms, 1,408 k-points, spin-polarised): from 29 s (bands at 104 k-points) to 60 s (bands at 663 k-points) on 16 vCPUs (Intel Xeon), summing to 3.2 min.", "BoltzTraP2, band interpolation and Boltzmann transport, 3 runs (8 atoms, 18 bands): from 11 s (104 irreducible k-points) to 15 s (258 irreducible k-points) on 4 vCPUs (AMD EPYC), summing to 40 s.", "Together these used 54 vCPU-minutes."]}}